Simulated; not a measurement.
{"formula": "ZnSiAs2", "space_group": "I-42d", "property": "the electronic and static permittivities, Born charges and optical vibrations at Γ", "method": {"name": "the dielectric response, starting from the crystal as relaxed in PBE", "program": "our DFT code", "run_in": "PBE", "as_run": ["Our DFT code calculated the response to a field and the vibrations at Γ by perturbation theory in PBE, for the relaxed crystal. The k-mesh may be coarse for the vibrations. It wasn't refined further, since a small error in their forces would change the static permittivity by under 4%."], "by_quantity": ["birefringence: PBE, of the electrons alone, at long wavelengths; in size", "refractive index: PBE, of the electrons alone, at long wavelengths"], "in_general": "Perturbation theory gives the electronic permittivity and, except in most magnets, the Born charges. Where it can't take the ground state's functional, another stands in. Harmonic vibrations give the ions' part. Against measurements, r²SCAN's electronic permittivity was typically 5% off (HSE06's 2%), at worst 31% high or 66% low, and the top frequency 3%. Across 120 crystals, r²SCAN's static permittivity was typically 4% off below 20, and 21% above. Our DFT code gives the electrons' response and force constants. A repeat uses VASP. Our own scripts take slopes where runs give only forces or Berry phases, impose symmetry and sum rules, find the modes, and apply Gonze and Lee's formulas.", "caveats": ["In our tests r²SCAN's ε∞ was 7% above measurement in GaAs, but 29% in Cu₂O, whose band edge has d states."]}, "notes": ["Our DFT code calculated the response to a field and the vibrations at Γ by perturbation theory in PBE, for the relaxed crystal. The k-mesh may be coarse for the vibrations. It wasn't refined further, since a small error in their forces would change the static permittivity by under 4%."], "caution": "Some of these results are doubtful; see the notes after them.", "values": {"electronic_permittivity": 13.18, "static_permittivity": 15.0, "refractive_index": 3.631, "birefringence": 0.054, "lowest_optical_vibration_at_Γ_in_cm⁻¹": 73, "highest_vibration_at_Γ_without_the_longitudinal_shift_in_cm⁻¹": 378, "highest_vibration_at_Γ_with_the_longitudinal_shift_in_cm⁻¹": 388}, "structure": {"cell": {"a": 5.668, "c": 11.046}, "sites": [["Zn", "4a", 0, 0, 0], ["Si", "4b", 0, 0, 0.5], ["As", "8d", 0.2629, 0.25, 0.125]], "relaxed_in": "PBE", "starting_structure": "a calculated one from the Materials Project"}, "notes_on_the_results": {"notes": ["Electronic permittivity ε∞, with the ions held: 13.05 in the plane of a and b and 13.44 along c, with a mean of 13.18. Well below the gap and above the vibrations, the mean gives a refractive index of 3.631, and the birefringence is 0.054, with the higher index for a field along c. In PBE, whose gaps are usually too narrow, the least direct gap is only 0.89 eV, so the index and the figures that follow from it may be too large. In our tests r²SCAN's ε∞ was 7% above measurement in GaAs, but 29% in Cu₂O, whose band edge has d states.", "Born charges in e, as means over directions: Zn +1.88 (principal values +1.67, +1.98 and +1.98), Si +1.78, As −1.83.", "Static permittivity, with the ions free and the cell held: 14.9 in the plane of a and b and 15.0 along c, with a mean of 15.0. Of the 1.78 that the ions add to the mean, 0.46 comes from the vibration at 378 cm⁻¹ (kinetic energy 80% Si and 20% As), 0.35 from that at 195 cm⁻¹ (60% Zn and 34% As) and 0.27 from that at 221 cm⁻¹ (56% As and 44% Zn). The lowest vibration that adds 0.1 or more is at 124 cm⁻¹ (65% As, 18% Zn and 17% Si), and adds 0.14. The polar vibrations' mean frequency, weighted by what each adds and taken over inverse squares, is 228 cm⁻¹. That leaves out those under 124 cm⁻¹, which together add only 0.05.", "Optical vibrations at Γ, without the longitudinal shift, in cm⁻¹: 73* (×2), 104, 105*, 124* (×2), 190, 191, 195* (×2), 212, 221* (×2), 227, 231*, 356* (×2), 360*, 375, 378* (×2). Those marked * are infrared-active. The lowest one's kinetic energy is 51% Zn and 46% As, and the highest one's 80% Si and 20% As. With the field that a long polar wave brings, the highest frequency in any direction is 388 cm⁻¹."], "on_the_method": {"caveats": ["In PBE, whose gaps are usually too narrow, the least direct gap is only 0.89 eV, so the index and the figures that follow from it may be too large."]}}, "run_times": {"this_calculation": ["Our DFT code, PBE DFPT Γ-point phonons, permittivity and Born charges with their ground state (8 atoms, 147 k-points, 256-point k-mesh for the field's response in a reduced basis): 78 s on 16 vCPUs (AMD EPYC).", "Our DFT code, PBE DFPT permittivity and Born charges with their ground state (8 atoms, 600 k-points, 3,960-point k-mesh for the field's response in a reduced basis): 14 min on 32 vCPUs (Intel Xeon).", "Together these used 7.9 vCPU-hours."]}}